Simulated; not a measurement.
{"formula": "Sr2NiPd4Sb3", "space_group": "P-4m2", "property": "orbital make-up of the electronic states", "method": {"name": "r²SCAN, with Löwdin's projections of the states", "program": "our DFT code", "known_error": "In our tests on 61 crystals, our DFT code and VASP agreed within 0.05 eV on a centre and 1 point on a share nine times in ten, but another choice of orbitals often changes a share by 10 to 60% of itself, and typically moves a centre by 0.1 eV, or by 0.3 for an early metal's d and 0.7 for a metal's p."}, "notes": ["Our DFT code projects the states on free atoms' orbitals, made orthogonal by Löwdin's method, and our own script averages over energy, so counts and shares are approximate.", "A shell's centre is the mean energy of the middle 80% of its filled states, over all its element's atoms, and its marks are the means around their 10% and 90% points. Its count includes its share of the bonds, so a formally empty shell has one too.", "Energies are from the Fermi level, and states are counted down to −12 eV, or −17 for Sb 5s and Sb 5p. A shell may have gaps between its marks, so its centre is a mean and needn't be a level. Weight in a distant band can pull a mark far out, and the centre too.", "Densities of states are of both spins, and are converged to about 5%, except beside narrow peaks and in dips. Those at the Fermi level are averaged over about 0.1 eV, so beside a steep edge they take in its tail.", "The rest of the states lies in shells that aren't named, such as most elements' outer s, or in no orbital, as between the atoms. Most metals' empty p shells aren't projected on, so their neighbours' counts and shares take in part of that weight.", "The empty d shell of Sr is projected on for the shares, and not for the counts.", "The d shell of Sr is wide enough to take in part of the neighbours' states, so its weight at the Fermi level can be too high.", "These states are calculated without spin–orbit coupling, which would split Sb 5p.", "The remaining notes are on the crystal's structure and ground state.", "r²SCAN can give a metal moments that are too large, or that the real one lacks, and can choose the wrong order."], "caution": "The crystal's structure or ground state is in some doubt; see the notes after the results.", "values": {"filled_shells": {"Ni 3d": {"electrons_per_atom": 8.8, "centre_eV": -1.62, "lower_mark_eV": -3.4, "upper_mark_eV": -0.5}, "Pd 4d": {"electrons_per_atom": 9.4, "centre_eV": -3.29, "lower_mark_eV": -4.7, "upper_mark_eV": -1.6}, "Sb 5s": {"electrons_per_atom": 1.6, "centre_eV": -9.88, "lower_mark_eV": -10.6, "upper_mark_eV": -4.7}, "Sb 5p": {"electrons_per_atom": 3.8, "centre_eV": -3.26, "lower_mark_eV": -5.2, "upper_mark_eV": -0.5}}, "states_at_the_fermi_level_per_eV_per_atom": 0.51, "mean_states_per_eV_per_atom_in_ranges_from_the_fermi_level": {"−1.5 to 0 eV": 0.82, "−0.3 to 0 eV": 0.57, "0 to 0.3 eV": 0.53, "0 to 1.5 eV": 0.39}, "shares_at_the_fermi_level_percent": {"Sb 5p": 31, "Pd 4d": 24, "Ni 3d": 22, "Sr 4d": 14, "Sb 5s": 2, "the rest": 9}, "states_at_the_fermi_level_per_eV_per_atom_of_its_element": {"Sr 4d": 0.35, "Ni 3d": 1.1, "Pd 4d": 0.3, "Sb 5s": 0.031, "Sb 5p": 0.52}}, "structure": {"cell": {"a": 4.567, "c": 10.569}, "sites": [["Sr", "2g", 0, 0.5, 0.2452], ["Ni", "1a", 0, 0, 0], ["Pd", "1c", 0.5, 0.5, 0.5], ["Pd", "1d", 0, 0, 0.5], ["Pd", "2g", 0, 0.5, 0.8822], ["Sb", "1b", 0.5, 0.5, 0], ["Sb", "2g", 0, 0.5, 0.6328]], "relaxed_in": "r²SCAN", "starting_structure": "a calculated one from the Alexandria database"}, "ground_state": {"method": "r²SCAN", "program": "our DFT code", "energy_above_hull_meV_per_atom": 75, "magnetic_order": "antiferromagnetic", "kind_of_order_is_decided_in_this_method": false}, "notes_on_the_results": {"notes": ["Within 1.5 eV of the Fermi level the density of states, per eV and atom and averaged over about 0.1 eV, is highest (1.11) at the lower end of that range. Within 1.5 eV of the Fermi level it is lowest (0.29) at +1.05 eV.", "The remaining notes are on the crystal's structure and ground state.", "The magnetic order is undecided, since the lowest states are too close to rank with confidence."]}, "run_times": {"this_property": ["Our DFT code, r²SCAN single point with density of states, with its SCF unconverged, 2 runs (40 atoms, 96 k-points, 420-point k-mesh for the density of states, spin-polarised): 30 to 41 min each on 16 vCPUs (AMD EPYC).", "Our DFT code, r²SCAN single point with density of states, 2 runs (40 atoms, 96 k-points, 420-point k-mesh for the density of states, spin-polarised): 58 to 74 min each on 32 vCPUs (Intel Xeon).", "Together these used 89 vCPU-hours.", "Of these, the runs added for the analysis of the shells (methods run: r²SCAN) used 48 vCPU-hours.", "Of these, the runs added for the analysis of the Fermi level (methods run: r²SCAN) used 42 vCPU-hours.", "A calculation may also rest on runs that weren't added for it."]}}